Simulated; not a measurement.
{"formula": "Nb2Ru3Sn2", "space_group": "R3m", "property": "spin–orbit splittings at the band edges", "method": {"name": "r²SCAN with spin–orbit coupling", "program": "dft", "known_error": "In our tests on 11 semiconductors with no atom heavier than tellurium, r²SCAN's split-off energies were typically 5% under the measured ones (in Carrier and Wei, arXiv:cond-mat/0403409), while its gaps are usually too narrow, and its spin splittings have had only one test against measurement (Sakano et al., arXiv:1205.3005)."}, "notes": ["The bands, and so the gap, were made self-consistent with spin–orbit coupling, with no atom moved.", "Coordinates of k are in the reciprocal axes of the conventional cell.", "The remaining notes are on the crystal's structure and ground state.", "In an intermetallic compound, boride, carbide or silicide of a transition metal, the gap in r²SCAN can be too wide as well as too narrow."], "caution": "Some of these results are doubtful; see the notes after them.", "structure": {"cell": {"a": 4.44, "c": 21.544}, "sites": [["Nb", "3a", 0, 0, 0], ["Nb", "3a", 0, 0, 0.4931], ["Ru", "3a", 0, 0, 0.1235], ["Ru", "3a", 0, 0, 0.6191], ["Ru", "3a", 0, 0, 0.8717], ["Sn", "3a", 0, 0, 0.2535], ["Sn", "3a", 0, 0, 0.7425]], "relaxed_in": "r²SCAN", "starting_structure": "a calculated one from the Open Quantum Materials Database"}, "values": {"r²SCAN_gap_without_the_coupling_eV": 0.27, "r²SCAN_gap_with_the_coupling_eV": 0.26, "valence_top_at": "near k = (0, 0.03, 0.01)", "conduction_bottom_at": "zone-boundary point k = (0, 0.5, 1)", "valence_spin_splitting_meV": 16, "valence_spin_splitting_coefficient_α_eV_Å": 0.24, "conduction_spin_splitting_meV": 0, "conduction_spin_splitting_coefficient_α_eV_Å": "under 0.05"}, "ground_state": {"method": "r²SCAN", "program": "dft", "energy_above_hull_meV_per_atom": 0, "magnetic_order": "none"}, "notes_on_the_results": {"notes": ["r²SCAN's gap with the coupling, 0.26 eV, is well under HSE06's with spin–orbit coupling, 0.70, which can make the spin splittings many times too large.", "Without the coupling, the valence edge at Γ has three levels within 43 meV. With it, the second pair of levels there lies 34 meV lower than the first, and the third 57 meV lower. The closest fit to one threefold level has a split-off energy of 29 meV. That doesn't count as a value, since unrelated levels can fit so small an energy by chance.", "Without the coupling, the conduction edge isn't a threefold level that lies clear of the other bands, so it gets no split-off energy.", "Spins at the valence edge: the band's two branches lie 16 meV apart. The edge lies 0.046 Å⁻¹ from Γ, where time reversal makes them meet, and 7.1 meV higher than the band there. Near Γ they part by 2αk, with a linear coefficient α of 0.24 eV Å across [0 0 1] and next to nothing along it. The spins circle round the point at right angles to k, in Rashba's pattern. Their component along any one axis makes up at most 50% of their squared length, with each direction of k weighted by its splitting squared. Rashba's pattern makes up 100% of the spins' squared length, with the same weights.", "Spins at the conduction edge: the band's two branches lie within 1 meV of each other. Near the zone-boundary point k = (0, 0.5, 1) they have no splitting that is linear in k, or one with a coefficient under 0.05 eV Å. The fit gives about 0.027, which is too small to be resolved here."]}, "run_times": {"this_property": ["r²SCAN+SOC single point with band energies (7 atoms, 108 k-points, with a search for the band edges over many further k-points): 17 s on 16 vCPUs (AMD EPYC)."]}}